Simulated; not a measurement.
{"formula": "Ra2CaPuO6", "space_group": "C2/m", "property": "magnetic ground state among collinear orders", "method": {"name": "r²SCAN+U (U = 1 eV on Pu)", "program": "dft", "known_error": "Our tests don't give its error for the magnetic order of a compound of Np or Pu, and it can choose the wrong order, or give one to a crystal that really has none."}, "notes": ["The moments are spins alone, and a site's is that within a sphere whose radius is about 0.4 of its atom's shortest bond.", "A label such as O1 counts that element's sites, in the structure's order.", "The values with spin–orbit coupling rest on a further run, with no atom moved and the spins started along c. All the others leave it out. A small change in an actinide's spin doesn't show that the coupling matters little.", "Nearly all the compounds of Ra from which the hull is built are copies of like elements' compounds, so a missing competing phase is likelier than usual.", "The moments on plutonium are the spins alone, without the orbital moment, which opposes the spin and is usually as large or larger. The real moments on plutonium, and their order, may be quite different, or they may vanish.", "With spin–orbit coupling a gap in r²SCAN+U is usually too narrow, so it needn't be nearer the real one than the gap without."], "caution": "Some of these results are doubtful; see the notes after them.", "values": {"magnetic_order": "antiferromagnetic", "kind_of_order_is_decided_in_this_method": true, "net_moment_μB_per_formula_unit": 0.0, "site_moments_μB": {"Pu": [2.12, -2.12], "O1": [0.08, -0.08], "O2": [0.08, -0.08]}, "with_spin_orbit": {"sizes_of_spin_moments_μB": {"Pu": 1.96}}, "without_it_on_the_same_k_points": {"sizes_of_spin_moments_μB": {"Pu": 2.12}}, "list_of_orders": [{"order": "the ground state's order (spins opposed in none of the Pu–Pu pairs at 6.16 Å, all at 6.19 Å and all at 6.21 Å)", "energy_meV_per_magnetic_atom": -1.5}, {"order": "spins opposed in 2/3 of the Pu–Pu pairs at 6.16 Å, none at 6.19 Å and all at 6.21 Å", "energy_meV_per_magnetic_atom": -0.8}, {"order": "spins opposed in 1/3 of the Pu–Pu pairs at 6.16 Å, half at 6.19 Å and all at 6.21 Å", "energy_meV_per_magnetic_atom": -0.7}, {"order": "spins opposed in 2/3 of the Pu–Pu pairs at 6.16 Å, half at 6.19 Å and none at 6.21 Å", "energy_meV_per_magnetic_atom": -0.6}, {"order": "parallel spins", "energy_meV_per_magnetic_atom": 0}]}, "structure": {"cell": {"a": 10.676, "b": 6.16, "c": 6.208, "beta": 125.23}, "sites": [["Ra", "4i", 0.25, 0, 0.75], ["Ca", "2a", 0, 0, 0], ["Pu", "2d", 0, 0.5, 0.5], ["O", "4i", 0.2643, 0, 0.2267], ["O", "8j", 0.0183, 0.2642, 0.2824]], "relaxed_in": "r²SCAN+U (U = 1 eV on Pu)", "starting_structure": "a guess, made by putting other elements into another crystal's structure, with its cell estimated from like compounds, by learned potentials and a fit to DFT's volumes"}, "ground_state": {"method": "r²SCAN+U", "program": "dft", "energy_above_hull_meV_per_atom": 0}, "notes_on_the_results": {"notes": ["By their coarse meshes of k-points, the list's energies can be several meV off.", "The crystal's relaxation began in space group P2_1/c with 20 atoms in the primitive cell, and ended within 0.03 Å of the higher symmetry of space group C2/m.", "Spins are parallel out to 6.16 Å, and opposed in all of the Pu–Pu pairs at 6.19 Å and in all at 6.21 Å. The spins form alternating (001) layers, 5.1 Å apart. With its spins parallel, the net moment is 2.00 μB per formula unit, which counts the spin outside the spheres too.", "This is the lowest state found from nine collinear starts. The list's distances and energies, per Pu, are from rougher runs with fewer k-points, on the structure relaxed from parallel spins. With the two compared states relaxed and with the full k-points, this state lies 1.6 meV per Pu below parallel spins. The list leaves out further states, from −0.3 up.", "The electrons with a U may settle in several states, and this is the lowest that a search found in this cell."]}}